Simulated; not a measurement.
{"formula": "KTlGeSeS2", "space_group": "P-1", "property": "orbital make-up of the electronic states", "method": {"name": "r²SCAN+rVV10, with Löwdin's projections of the states", "program": "our DFT code", "known_error": "In our tests on 61 crystals, our DFT code and VASP agreed within 0.05 eV on a centre and 1 point on a share nine times in ten, but another choice of orbitals often changes a share by 10 to 60% of itself, and typically moves a centre by 0.1 eV, or by 0.3 for an early metal's d and 0.7 for a metal's p."}, "notes": ["Our DFT code projects the states on free atoms' orbitals, made orthogonal by Löwdin's method, and our own script averages over energy, so counts and shares are approximate.", "A shell's centre is the mean energy of the middle 80% of its filled states, over all its element's atoms, and its marks are the means around their 10% and 90% points. Its count includes its share of the bonds, so a formally empty shell has one too.", "Energies are from the valence-band top, and states are counted down to −17 eV. A shell may have gaps between its marks, so its centre is a mean and needn't be a level. Weight in a distant band can pull a mark far out, and the centre too.", "The shares of the highest filled and the lowest empty state are means over any states that are degenerate with them. Those within 0.3 eV can differ, since a flatter band nearby can outweigh that state.", "The rest of the states lies in shells that aren't named, such as most elements' outer s, or in no orbital, as between the atoms. Most metals' empty p shells aren't projected on, so their neighbours' counts and shares take in part of that weight.", "These states are calculated without spin–orbit coupling, which would split Se 4p and Tl 6p.", "The remaining notes are on the crystal's structure and ground state.", "The gap in r²SCAN+rVV10 is typically 20 to 30% too narrow, by our tests."], "structure": {"cell": {"a": 6.705, "b": 7.328, "c": 8.501, "alpha": 88.21, "beta": 68.77, "gamma": 61.76}, "sites": [["K", "2i", 0.1039, 0.0669, 0.1862], ["Tl", "2i", 0.2783, 0.3243, 0.6124], ["Ge", "2i", 0.4255, 0.457, 0.1854], ["Se", "2i", 0.449, 0.8853, 0.7639], ["S", "2i", 0.2089, 0.6982, 0.4119], ["S", "2i", 0.2386, 0.5281, -0.0033]], "relaxed_in": "r²SCAN+rVV10", "starting_structure": "a calculated one from the Open Quantum Materials Database"}, "values": {"filled_shells": {"K 3p": {"electrons_per_atom": 6.0, "centre_eV": -13.31, "lower_mark_eV": -13.4, "upper_mark_eV": -13.1}, "Tl 6s": {"electrons_per_atom": 1.9, "centre_eV": -4.02, "lower_mark_eV": -5.5, "upper_mark_eV": -0.5}, "Tl 6p": {"electrons_per_atom": 1.0, "centre_eV": null, "lower_mark_eV": null, "upper_mark_eV": -0.7}, "Ge 4s": {"electrons_per_atom": 1.2, "centre_eV": -9.79, "lower_mark_eV": -14.6, "upper_mark_eV": -6.3}, "Ge 4p": {"electrons_per_atom": 2.2, "centre_eV": null, "lower_mark_eV": null, "upper_mark_eV": -2.5}, "Se 4p": {"electrons_per_atom": 4.7, "centre_eV": -1.61, "lower_mark_eV": -4.7, "upper_mark_eV": -0.6}, "S 3p": {"electrons_per_atom": 4.6, "centre_eV": -2.29, "lower_mark_eV": -5.6, "upper_mark_eV": -0.7}}, "shares_within_0.3_eV_of_the_valence_band_top_percent": {"S 3p": 49, "Tl 6s": 23, "Se 4p": 19, "Tl 6p": 5, "Ge 4p": 1, "the rest": 3}, "shares_within_0.3_eV_of_the_conduction_band_bottom_percent": {"S 3p": 28, "Ge 4s": 26, "Tl 6p": 19, "Se 4p": 11, "Ge 4p": 5, "Tl 6s": 1, "the rest": 10}, "shares_of_the_highest_filled_state_percent": {"S 3p": 56, "Tl 6s": 25, "Se 4p": 12, "Tl 6p": 4, "Ge 4s": 1, "the rest": 2}, "shares_of_the_lowest_empty_state_percent": {"S 3p": 26, "Ge 4s": 25, "Tl 6p": 21, "Se 4p": 10, "Ge 4p": 5, "Tl 6s": 1, "the rest": 11}}, "ground_state": {"method": "r²SCAN+rVV10", "program": "our DFT code", "energy_above_hull_meV_per_atom": 10, "magnetic_order": "none"}, "notes_on_the_results": {"notes": ["Part of Tl 6p lies far down, among the s bands, which pull its lower mark down to −12.9 eV, and can pull its centre too, which comes out at −3.73 eV, so neither is given as a value.", "Part of Ge 4p lies far down, among the s bands, which pull its lower mark down to −12.7 eV, and can pull its centre too, which comes out at −6.13 eV, so neither is given as a value.", "The highest energy at which K 3p holds most of the states is −13.24 eV, and the next band begins 0.15 eV above that."]}, "run_times": {"this_property": ["Our DFT code, r²SCAN+rVV10 single point with density of states (12 atoms, 80 k-points, 630-point k-mesh for the density of states): 33 s on 16 vCPUs (AMD EPYC)."]}}